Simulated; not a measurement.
{"formula": "MgNiBN", "space_group": "P4/nmm", "property": "Bader charges", "method": {"name": "r²SCAN, with Bader's analysis of the density", "program": "our DFT code", "known_error": "In our tests on over 100 crystals, our DFT code's and VASP's mean charges of an element differed by 0.01 e in the median, and by about 0.3 e at most, in perchlorates, where our DFT code's match a calculation with all the electrons."}, "notes": ["A Bader charge is not an oxidation state: in a salt it's usually smaller, and in an alloy it also counts how the atoms share the space.", "Our own script averages the atoms' charges, and gives any maximum of the density on a bond between two like atoms of a non-metal or metalloid to those atoms.", "Electrons between the atoms, as in an electride, count as an atom's unless the density has a maximum there."], "caution": "The crystal's structure or ground state is in some doubt; see the notes after the results.", "values": {"mean_charges_e": {"Mg": 1.74, "Ni": -0.18, "B": 0.78, "N": -2.33}, "mean_basin_volumes_Å3": {"Mg": 5.1, "Ni": 11.8, "B": 5.9, "N": 16.9}}, "structure": {"origin_choice": 2, "cell": {"a": 3.283, "c": 7.362}, "sites": [["Mg", "2c", 0.25, 0.25, 0.3589], ["Ni", "2a", 0.75, 0.25, 0], ["B", "2c", 0.25, 0.25, 0.8326], ["N", "2c", 0.25, 0.25, 0.6447]], "relaxed_in": "r²SCAN", "starting_structure": "a calculated one from the Alexandria database"}, "ground_state": {"method": "r²SCAN", "program": "our DFT code", "energy_above_hull_meV_per_atom": 65, "magnetic_order": "none"}, "notes_on_the_results": {"notes": ["The remaining notes are on the crystal's structure and ground state.", "The ground state's bands, in r²SCAN, touch or overlap only slightly, and that functional can close a real gap."]}, "run_times": {"this_property": ["Our DFT code, r²SCAN single point with Bader charges (8 atoms, 1,152 k-points): 15 s on 4 vCPUs (AMD EPYC)."]}}